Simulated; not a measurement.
{"formula": "La2Zn3Ga5", "space_group": "Ibam", "property": "orbital make-up of the electronic states", "method": {"name": "r²SCAN, with Löwdin's projections of the states", "program": "our DFT code", "known_error": "In our tests on 61 crystals, our DFT code and VASP agreed within 0.05 eV on a centre and 1 point on a share nine times in ten, but another choice of orbitals often changes a share by 10 to 60% of itself, and typically moves a centre by 0.1 eV, or by 0.3 for an early metal's d and 0.7 for a metal's p."}, "notes": ["Our DFT code projects the states on free atoms' orbitals, made orthogonal by Löwdin's method, and our own script averages over energy, so counts and shares are approximate.", "A shell's centre is the mean energy of the middle 80% of its filled states, over all its element's atoms, and its marks are the means around their 10% and 90% points. Its count includes its share of the bonds, so a formally empty shell has one too.", "In our tests against measurement (in arXiv:1505.05245 and arXiv:2007.11150), r²SCAN put the d states of Zn and Cd 1.6 to 3.2 eV too high.", "Energies are from the Fermi level, and states are counted down to −12 eV, or −17 for La 5d, Zn 3d, Ga 4s and Ga 4p. A shell may have gaps between its marks, so its centre is a mean and needn't be a level. Weight in a distant band can pull a mark far out, and the centre too.", "Densities of states are of both spins, and are converged to about 5%, except beside narrow peaks and in dips. Those at the Fermi level are averaged over about 0.1 eV, so beside a steep edge they take in its tail.", "The rest of the states lies in shells that aren't named, such as most elements' outer s, or in no orbital, as between the atoms. Most metals' empty p shells aren't projected on, so their neighbours' counts and shares take in part of that weight.", "The d shell of La is wide enough to take in part of the neighbours' states, so its weight in the filled states and at the Fermi level can be too high.", "The f shell of La is empty in the free atom, so its count is mixed in from other states, and its weight in the filled states and at the Fermi level depends much on the projection."], "structure": {"cell": {"a": 10.486, "b": 12.245, "c": 6.112}, "sites": [["La", "8j", 0.2469, 0.3746, 0], ["Zn", "4a", 0, 0, 0.25], ["Zn", "8j", 0.1286, 0.6266, 0], ["Ga", "4b", 0.5, 0, 0.25], ["Ga", "8g", 0, 0.2459, 0.25], ["Ga", "8j", 0.1366, 0.121, 0]], "relaxed_in": "r²SCAN", "starting_structure": "a calculated one from the Alexandria database"}, "values": {"filled_shells": {"La 5d": {"electrons_per_atom": 2.3, "centre_eV": -2.47, "lower_mark_eV": -7.1, "upper_mark_eV": -0.5}, "La 4f": {"electrons_per_atom": 0.2, "centre_eV": -1.59, "lower_mark_eV": -5.0, "upper_mark_eV": -0.2}, "Zn 3d": {"electrons_per_atom": 9.9, "centre_eV": -7.73, "lower_mark_eV": -8.0, "upper_mark_eV": -7.4}, "Ga 4s": {"electrons_per_atom": 1.2, "centre_eV": -6.63, "lower_mark_eV": -9.6, "upper_mark_eV": -2.5}, "Ga 4p": {"electrons_per_atom": 2.5, "centre_eV": -3.1, "lower_mark_eV": -7.7, "upper_mark_eV": -0.9}}, "states_at_the_fermi_level_per_eV_per_atom": 0.24, "mean_states_per_eV_per_atom_in_ranges_from_the_fermi_level": {"−1.5 to 0 eV": 0.38, "−0.3 to 0 eV": 0.28, "0 to 0.3 eV": 0.25, "0 to 1.5 eV": 0.38}, "shares_at_the_fermi_level_percent": {"Ga 4p": 43, "La 5d": 31, "Ga 4s": 8, "La 4f": 8, "Zn 3d": 1, "the rest": 10}, "states_at_the_fermi_level_per_eV_per_atom_of_its_element": {"La 5d": 0.37, "La 4f": 0.092, "Zn 3d": 0.01, "Ga 4s": 0.039, "Ga 4p": 0.21}}, "ground_state": {"method": "r²SCAN", "program": "our DFT code", "energy_above_hull_meV_per_atom": 0, "magnetic_order": "none"}, "notes_on_the_results": {"notes": ["Within 1.5 eV of the Fermi level the density of states, per eV and atom and averaged over about 0.1 eV, is highest (0.81) at the upper end of that range. Within 1.5 eV of the Fermi level it is lowest (0.20) at +0.45 eV."]}, "run_times": {"this_property": ["Our DFT code, r²SCAN single point with density of states (20 atoms, 7×7×7 k-mesh, 13×13×13 k-mesh for the density of states): 2.5 min on 16 vCPUs (AMD EPYC)."]}}